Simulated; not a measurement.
{"material": "ZrO2 with Ta on 12.5% of the cation sites and compensating vacancies on 3.12% of the cation sites, stress-free", "series": ["Fluorite oxides with 4 Ta on cation sites and 1 cation vacancy, in a cell of 32 formula units, stress-free: the host changes", "ZrO2 with 4 X on cation sites and 1 cation vacancy, in a cell of 32 formula units, stress-free: the element X changes"], "method": "Plane-wave PAW DFT in our DFT code, with static nuclei, in a neutral periodic cell of 32 formula units, Zr27Ta4O64. Structures were searched with the learned potential PET-MAD, which also proposed the steps, and relaxed on r²SCAN+rVV10's forces at the k-point (¼, ¼, ¼). Values in r²SCAN, PBEsol and LDA are each relaxed again in that functional, on its own lattice, and HSE06's are single points on the r²SCAN+rVV10 structures. Energies, gaps and charges are taken on four k-points that include Γ, after a search for lower electronic states, which also tries spin in the main method, and in the others if the gap is narrow. A gap is between the last filled and the first empty level there, a defect's included. The smooth cutoff is centred at 570 eV, or 510 eV in HSE06. The cell's edges are free and its angles held, but for the monoclinic phase's own. The polar phase's long axis is a, its polar and spacer layers alternate along b, and its polar axis is c. Space groups are those of the pure oxides. Each phase was tested for a plateau by relaxing its atoms further, towards 0.001 eV/Å, and then its cell if they moved, and any fall of over 0.5 meV per formula unit was kept. The cations are in one fixed quasi-random arrangement. VASP 6.6.1 repeated the r²SCAN+rVV10 points at (¼, ¼, ¼) and 600 eV. Coordinations are Hoppe's effective ones, with their weighted bond lengths. PET-MAD tried each compensating vacancy or guest anion on each site in turn, separately in each stress-free phase. The search for the tetragonal phase leans against forms in which Hf and Zr lose their eighth bond, and of two searches for a sevenfold phase, one that keeps it whole is preferred to one that half collapses. Two cells' levels are lined up by the mean electrostatic potential at their O atoms. There is no vibrational, surface or interface energy.", "known_errors": ["The checks against measurements give mean differences, for r²SCAN+rVV10 unless another method is named. Our marks were set beforehand. A value's is in brackets, and changes between compositions or stresses have to be within 50% of their size, with 80% going the right way.", "The polar phase's lattice constants, against measured ones of HfO2 with Ce, Y or Zr and of ZrO2: 0.6% off on 16 values (mark 1%). This met our marks.", "The HSE06 gap, against a film of Hf0.5Zr0.5O2: 6% too high on 1 value (mark 10%). This met our marks.", "The tetragonal phase's energy over the monoclinic's at 0 K, against the heats of that change in hot HfO2 and ZrO2: 28% too high on 2 values (mark 30%); the change is 98% off. This missed our marks.", "Whether the dopants with which one lab found a high remanent polarisation (Y, La, Sr, Ba, Nd, Sm and Er) favour polar over monoclinic HfO2, at 6.25%, more than those with a low one (Al, Ga, In, Mg, Co and Ni): 42 of 42 pairs go the right way. This met our marks. The order within either group wasn't tested.", "Which way HfO2's phases move with more Y, Sr, Ba, Mg or Ce, against experiment: 5 of 6 go the right way. This met our marks. The wrong one is Mg's.", "Other dopants weren't checked, nor the effects of vacancies or strain.", "VASP's r²SCAN+rVV10 differs by 6% on 23 energies (of 36 meV per formula unit on average).", "In undoped crystals, on 33 energies (of 47 meV per formula unit on average), the differences from the RPA are 6% for r²SCAN+rVV10, 33% for r²SCAN, 13% for PBEsol, 35% for LDA and 50% for HSE06.", "A doped cell's stress-free phases are searched twice, the second time harder. So a lower form may remain.", "Another quasi-random arrangement of the dopants changed 84 energies between phases by 24% on average, and 28 meV per formula unit at most."], "energy_over_the_polar_phase_meV_per_formula_unit": {"monoclinic (P2₁/c)": {"r²SCAN+rVV10": -36.5, "r²SCAN": -52.2, "PBEsol": -53.6, "LDA": -39.3, "HSE06": -63.7, "r²SCAN+rVV10 in VASP": -36.9, "methods_agree_on_the_sign": "yes"}, "antipolar orthorhombic (Pbca)": {"r²SCAN+rVV10": -12.7, "r²SCAN": -8.7, "PBEsol": -10.2, "LDA": -12.1, "HSE06": -6.6, "r²SCAN+rVV10 in VASP": -12.3, "methods_agree_on_the_sign": "yes"}, "tetragonal (P4₂/nmc)": {"r²SCAN+rVV10": 21.5, "r²SCAN": 20.8, "PBEsol": 21.6, "LDA": 13.1, "HSE06": 21.1, "r²SCAN+rVV10 in VASP": 22.1, "methods_agree_on_the_sign": "yes"}}, "lowest_of_these": {"r²SCAN+rVV10": "monoclinic", "r²SCAN": "monoclinic", "PBEsol": "monoclinic", "LDA": "monoclinic", "HSE06": "monoclinic", "r²SCAN+rVV10 in VASP": "monoclinic"}, "r²SCAN+rVV10_over_the_polar_phase_in_two_other_quasi_random_arrangements_searched_once_meV_per_formula_unit": [{"monoclinic": -33.6, "antipolar": -11.6, "tetragonal": 12.5}, {"monoclinic": -35.7, "antipolar": -9.4, "tetragonal": 20.9}], "changes": {"from": "ZrO2, stress-free", "the monoclinic (P2₁/c) phase's energy over the polar phase's, in meV per formula unit": {"r²SCAN+rVV10": -2.3, "r²SCAN": -1.8, "PBEsol": -0.9, "LDA": 0.2, "HSE06": -1.0, "methods_agree_on_the_sign": "too close to tell"}, "the antipolar orthorhombic (Pbca) phase's energy over the polar phase's, in meV per formula unit": {"r²SCAN+rVV10": 1.1, "r²SCAN": 1.3, "PBEsol": 1.0, "LDA": 1.1, "HSE06": 0.8, "methods_agree_on_the_sign": "too close to tell"}, "the tetragonal (P4₂/nmc) phase's energy over the polar phase's, in meV per formula unit": {"r²SCAN+rVV10": -5.3, "r²SCAN": -9.6, "PBEsol": -4.4, "LDA": 3.0, "HSE06": -10.6, "methods_agree_on_the_sign": "no"}, "the polar phase's gap, in eV": {"r²SCAN+rVV10": -0.53, "r²SCAN": -0.51, "PBEsol": -0.48, "LDA": -0.52, "HSE06": -0.56, "methods_agree_on_the_sign": "yes"}, "the polar phase's last filled and first empty levels, in eV": {"HSE06": [0.2, -0.35]}}, "phases": {"polar orthorhombic (Pca2₁)": {"search": "PET-MAD relaxed 91 starts, of which 91 kept this phase, and r²SCAN+rVV10 refined 18.", "r²SCAN+rVV10": {"a_b_c_A": [5.254, 5.032, 5.065], "volume_per_cation_site_A3": 33.47, "by_element": {"Ta": {"coordination": 6.6, "bond_A": 2.039, "bader_charge_e": 3.04}, "Zr": {"coordination": 6.7, "bond_A": 2.141, "bader_charge_e": 2.69}, "O": {"coordination": 3.3, "bond_A": 2.123, "bader_charge_e": -1.32}}, "mean_anion_shifts_from_fluorite_A": {"tetragonal_along_a": 0.358, "polar_along_c": 0.288, "antipolar_along_c": 0.288}, "rms_shift_from_the_pure_phase_A": 0.11}, "r²SCAN": {"a_b_c_A": [5.271, 5.044, 5.081]}, "PBEsol": {"a_b_c_A": [5.242, 5.024, 5.055]}, "LDA": {"a_b_c_A": [5.198, 4.988, 5.014]}, "gap_eV": {"r²SCAN+rVV10": 3.87, "r²SCAN": 3.89, "PBEsol": 3.39, "LDA": 3.38, "HSE06": 4.96}, "lowest_sites_found": [{"what": "cation vacancy", "bonded_sites": ["O", "O", "O", "O", "O", "O", "O"], "nearest_dopant_A": 3.4}]}, "monoclinic (P2₁/c)": {"search": "PET-MAD relaxed 91 starts, of which 91 kept this phase, and r²SCAN+rVV10 refined 17.", "r²SCAN+rVV10": {"a_b_c_A": [5.261, 5.104, 5.214], "angles_deg": [90.0, 90.0, 99.1], "volume_per_cation_site_A3": 34.56, "by_element": {"Ta": {"coordination": 5.9, "bond_A": 2.015, "bader_charge_e": 3.0}, "Zr": {"coordination": 6.7, "bond_A": 2.138, "bader_charge_e": 2.68}, "O": {"coordination": 3.3, "bond_A": 2.12, "bader_charge_e": -1.32}}}, "r²SCAN": {"a_b_c_A": [5.302, 5.132, 5.209], "angles_deg": [90.0, 90.0, 99.4]}, "PBEsol": {"a_b_c_A": [5.269, 5.108, 5.195], "angles_deg": [90.0, 90.0, 99.6]}, "LDA": {"a_b_c_A": [5.213, 5.064, 5.165], "angles_deg": [90.0, 90.0, 99.5]}, "gap_eV": {"r²SCAN+rVV10": 3.96, "r²SCAN": 3.97, "PBEsol": 3.42, "LDA": 3.41, "HSE06": 5.04}, "last_filled_and_first_empty_levels'_shifts_from_the_polar_phase_eV": {"HSE06": [-0.12, -0.03]}, "lowest_sites_found": [{"what": "cation vacancy", "bonded_sites": ["O", "O", "O", "O", "O", "O", "O"], "nearest_dopant_A": 3.3}]}, "antipolar orthorhombic (Pbca)": {"search": "PET-MAD relaxed 91 starts, of which 91 kept this phase, and r²SCAN+rVV10 refined 18.", "r²SCAN+rVV10": {"a_b_c_A": [5.239, 5.003, 5.07], "volume_per_cation_site_A3": 33.22, "by_element": {"Ta": {"coordination": 6.4, "bond_A": 2.039, "bader_charge_e": 3.02}, "Zr": {"coordination": 6.8, "bond_A": 2.145, "bader_charge_e": 2.69}, "O": {"coordination": 3.3, "bond_A": 2.126, "bader_charge_e": -1.32}}}, "r²SCAN": {"a_b_c_A": [5.248, 5.017, 5.085]}, "PBEsol": {"a_b_c_A": [5.228, 4.995, 5.06]}, "LDA": {"a_b_c_A": [5.191, 4.958, 5.018]}, "gap_eV": {"r²SCAN+rVV10": 3.88, "r²SCAN": 3.88, "PBEsol": 3.4, "LDA": 3.4, "HSE06": 5.0}, "last_filled_and_first_empty_levels'_shifts_from_the_polar_phase_eV": {"HSE06": [-0.04, 0.0]}, "lowest_sites_found": [{"what": "cation vacancy", "bonded_sites": ["O", "O", "O", "O", "O", "O", "O"], "nearest_dopant_A": 3.4}]}, "tetragonal (P4₂/nmc)": {"search": "PET-MAD relaxed 102 starts, of which 92 kept this phase, and r²SCAN+rVV10 refined 18.", "r²SCAN+rVV10": {"a_b_c_A": [5.202, 5.069, 5.077], "volume_per_cation_site_A3": 33.47, "by_element": {"Ta": {"coordination": 5.6, "bond_A": 1.987, "bader_charge_e": 3.03}, "Zr": {"coordination": 6.7, "bond_A": 2.149, "bader_charge_e": 2.7}, "O": {"coordination": 3.1, "bond_A": 2.123, "bader_charge_e": -1.33}}, "rms_shift_from_the_pure_phase_A": 0.23, "share_of_Hf_and_Zr_with_eight_bonds_of_those_that_vacancies_allow": 0.74}, "r²SCAN": {"a_b_c_A": [5.23, 5.082, 5.09]}, "PBEsol": {"a_b_c_A": [5.181, 5.06, 5.068]}, "LDA": {"a_b_c_A": [5.117, 5.022, 5.035]}, "gap_eV": {"r²SCAN+rVV10": 4.06, "r²SCAN": 4.06, "PBEsol": 3.57, "LDA": 3.51, "HSE06": 5.17}, "last_filled_and_first_empty_levels'_shifts_from_the_polar_phase_eV": {"HSE06": [-0.05, 0.16]}, "lowest_sites_found": [{"what": "cation vacancy", "bonded_sites": ["O", "O", "O", "O", "O", "O", "O", "O"], "nearest_dopant_A": 3.6}]}, "non-polar orthorhombic (Pbcn)": {"search": "PET-MAD relaxed 129 starts, of which 58 kept this phase, and r²SCAN+rVV10 refined 13.", "not_found": "In r²SCAN+rVV10 it relaxed to a structure nearer to the polar phase. It ended 0.11 Å rms from the pure polar phase, with 0 atoms over 0.7 Å from its sites, and 3% of the way to the monoclinic phase. That end lies at +7.3 meV per formula unit from the polar phase."}}, "r²SCAN+rVV10_structure_of_the_polar_phase": {"cell_A": [[10.508, 0.0, 0.0], [0.0, 10.063, 0.0], [0.0, 0.0, 10.129]], "fractional_positions": {"Ta": "0.0176 0.0090 0.0000; 0.2357 0.5152 0.2548; 0.5126 0.5112 0.4977; 0.4784 0.7364 0.7475", "Zr": "0.0222 0.0039 0.4982; 0.9868 0.2428 0.2508; 0.9847 0.2396 0.7473; 0.0191 0.5086 0.9999; 0.0165 0.5124 0.4981; 0.9879 0.7433 0.2534; 0.9875 0.7365 0.7427; 0.2338 0.0034 0.2579; 0.2339 0.0025 0.7524; 0.2660 0.2439 0.0021; 0.2629 0.2432 0.5041; 0.2320 0.5151 0.7403; 0.2698 0.7427 0.9927; 0.5160 0.0078 0.0039; 0.5096 0.0048 0.4966; 0.4871 0.2434 0.2527; 0.4832 0.2398 0.7494; 0.5147 0.5096 0.0010; 0.4758 0.7458 0.2553; 0.7356 0.0071 0.2512; 0.7356 0.0064 0.7506; 0.7664 0.2422 0.9978; 0.7649 0.2393 0.5015; 0.7354 0.5091 0.2499; 0.7329 0.5088 0.7481; 0.7658 0.7432 0.0023; 0.7629 0.7417 0.4998", "O": "0.1341 0.1416 0.1243; 0.1159 0.1530 0.3771; 0.1345 0.1412 0.6269; 0.1115 0.1389 0.8791; 0.0748 0.4106 0.1797; 0.1891 0.4103 0.4225; 0.0705 0.4010 0.6714; 0.1838 0.4088 0.9244; 0.1433 0.6415 0.1247; 0.1099 0.6256 0.3602; 0.1214 0.6387 0.6265; 0.1178 0.6470 0.8761; 0.0610 0.9122 0.1684; 0.1705 0.9119 0.4148; 0.0661 0.9106 0.6845; 0.1803 0.9171 0.9411; 0.3892 0.1152 0.1277; 0.3650 0.1136 0.3778; 0.3815 0.0972 0.6293; 0.3643 0.1042 0.8790; 0.3139 0.3506 0.1883; 0.4412 0.3413 0.4461; 0.3161 0.3383 0.6842; 0.4360 0.3383 0.9343; 0.3774 0.6044 0.1259; 0.3793 0.5756 0.3669; 0.3972 0.5984 0.6277; 0.3701 0.6015 0.8725; 0.3183 0.8455 0.1684; 0.4336 0.8473 0.4181; 0.3174 0.8239 0.7282; 0.4472 0.8301 0.9355; 0.6386 0.1447 0.1267; 0.6161 0.1456 0.3763; 0.6315 0.1374 0.6272; 0.6170 0.1440 0.8762; 0.5669 0.4105 0.1813; 0.6781 0.4148 0.4362; 0.5662 0.4082 0.6738; 0.6837 0.4131 0.9302; 0.6354 0.6433 0.1244; 0.6108 0.6413 0.3793; 0.6263 0.6430 0.6232; 0.6115 0.6479 0.8688; 0.5683 0.9101 0.1814; 0.6840 0.9118 0.4336; 0.5610 0.8949 0.6839; 0.6884 0.9127 0.9334; 0.8908 0.1031 0.1205; 0.8675 0.1057 0.3737; 0.8815 0.1051 0.6256; 0.8704 0.1009 0.8776; 0.8178 0.3403 0.1790; 0.9289 0.3422 0.4290; 0.8143 0.3367 0.6846; 0.9344 0.3407 0.9296; 0.8892 0.6071 0.1263; 0.8615 0.6081 0.3747; 0.8765 0.6006 0.6235; 0.8666 0.6107 0.8753; 0.8152 0.8379 0.1834; 0.9310 0.8364 0.4326; 0.8148 0.8364 0.6829; 0.9388 0.8506 0.9361"}}, "run_times": ["one phase's search with PET-MAD, and its r²SCAN+rVV10 relaxations in our DFT code, 20 runs (95 atoms): 382 to 3,483 s each on 8 vCPUs (AMD EPYC).", "tighter r²SCAN+rVV10 relaxations of the phases in our DFT code, 12 runs (95 atoms): 50 to 216 s each on 8 vCPUs (AMD EPYC, Intel Xeon).", "r²SCAN+rVV10 single points in our DFT code, with a search for lower electronic states and Bader charges (95 atoms): 963 s on 16 vCPUs (AMD EPYC).", "the phases, bands and saddle relaxed again in r²SCAN, in our DFT code, with steps from PET-MAD (95 atoms): 2,610 s on 8 vCPUs (AMD EPYC).", "tighter r²SCAN relaxations of the phases in our DFT code (95 atoms): 444 s on 8 vCPUs (Intel Xeon).", "r²SCAN single points in our DFT code, with a search for lower electronic states (95 atoms): 507 s on 16 vCPUs (Intel Xeon).", "the phases, bands and saddle relaxed again in PBEsol, in our DFT code, with steps from PET-MAD (95 atoms): 1,851 s on 8 vCPUs (AMD EPYC).", "tighter PBEsol relaxations of the phases in our DFT code (95 atoms): 504 s on 8 vCPUs (Intel Xeon).", "PBEsol single points in our DFT code, with a search for lower electronic states (95 atoms): 115 s on 16 vCPUs (AMD EPYC).", "the phases, bands and saddle relaxed again in LDA, in our DFT code, with steps from PET-MAD (95 atoms): 2,846 s on 8 vCPUs (AMD EPYC).", "tighter LDA relaxations of the phases in our DFT code (95 atoms): 193 s on 8 vCPUs (Intel Xeon).", "LDA single points in our DFT code, with a search for lower electronic states (95 atoms): 103 s on 16 vCPUs (Intel Xeon).", "HSE06 single points in our DFT code, with a search for lower electronic states (95 atoms): 65 s on one H200.", "r²SCAN+rVV10 single points in our DFT code, with a search for lower electronic states, 2 runs (95 atoms): 121 to 123 s each on 16 vCPUs (AMD EPYC, Intel Xeon 6975P-C)."]}